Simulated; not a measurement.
{"series": "Knocking H, kicked with any ligands of its own, off amorphous SiO₂, along the normal", "what_changes": "the face and its ending, and with them the slab", "about": "These values are gathered from the members' own records, and the series may have further members that aren't given here. A pair of members is compared in the methods that have both. The methods disagree on it if two put it in opposite orders, each by more than any stated margin, and it's otherwise too close to tell if one is within that margin. Signs are counted likewise. A percentage is null where the mean size is within the margin. Agreement between methods doesn't show that they're right.", "quantities": [{"quantity": "the least kick that takes it off, in eV", "methods_and_checks": ["Molecular dynamics in r²SCAN in VASP, on few k-points, with each threshold found to within 3%. Where surfaces are compared, each has one site, chosen for its few bonds to the host, and beside a foreign atom if any is. It needn't be the easiest site. A group's atoms all get the same velocity, and the threshold for a recoil of just one of them could be quite different. A sample was searched again in other functionals. Three thresholds in r²SCAN were checked against electron-beam damage. A threshold's largest part is the energy to free an atom, which was checked by 24 elements' cohesive energies, without zero-point or spin–orbit terms. In r²SCAN those are a mean of 0.36 eV (6%) off, and the differences between elements 0.51 eV (25%), of which 94% have the right sign. The three thresholds meet the marks that were set beforehand, and those differences miss theirs, of 20%. Neither check has a surface of this sort, so it's unchecked."], "members": [{"member": "a rearranged form of amorphous SiO₂ with OH: H from atom 75, with 1 bond to O", "note": "After a weaker kick it comes back while moving fast sideways, and might then bounce off.", "r²SCAN": 6.88}, {"member": "amorphous SiO₂ with 1.4 free OH per nm²: H from atom 94, with 1 bond to O", "note": "After a weaker kick it comes back while moving fast sideways, and might then bounce off.", "r²SCAN": 7.05}, {"member": "amorphous SiO₂ with 2.1 OSiMe₃ and 2.1 OH per nm²: H from atom 116, with 1 bond to C", "r²SCAN": 4.83}, {"member": "amorphous SiO₂ with 4.1 Si–CH₃ per nm²: H from atom 96, with 1 bond to C", "r²SCAN": 4.95}]}, {"quantity": "the frozen removal energy, in eV", "methods_and_checks": ["In VASP, on few k-points. The energy to take the kicked atoms far away with every atom frozen, theirs and the slab's, as single points on the r²SCAN structure. The slab and the free atoms are each neutral, and each the lowest that a few starting spins led to. The other methods start from r²SCAN's electronic states, and only rVV10 has long-range dispersion. Nothing relaxes, so it's more than a desorption energy. It can't be measured."], "members": [{"member": "a rearranged form of amorphous SiO₂ with OH: H from atom 75, with 1 bond to O", "r²SCAN": 5.48, "r²SCAN+rVV10": 5.5, "PBEsol": 5.74, "RPBE": 5.3, "HSE06": 5.52}, {"member": "amorphous SiO₂ with 1.4 free OH per nm²: H from atom 94, with 1 bond to O", "r²SCAN": 5.36, "r²SCAN+rVV10": 5.37, "PBEsol": 5.62, "RPBE": 5.17, "HSE06": 5.39}, {"member": "amorphous SiO₂ with 2.1 OSiMe₃ and 2.1 OH per nm²: H from atom 116, with 1 bond to C", "r²SCAN": 4.8, "r²SCAN+rVV10": 4.81, "PBEsol": 5.07, "RPBE": 4.76, "HSE06": 4.88}, {"member": "amorphous SiO₂ with 4.1 Si–CH₃ per nm²: H from atom 96, with 1 bond to C", "r²SCAN": 4.81, "r²SCAN+rVV10": 4.82, "PBEsol": 5.08, "RPBE": 4.76, "HSE06": 4.89}], "agreement": {"margin": 0.1, "all methods": {"on_each_member's_sign": {"agree": 4, "disagree": 0}, "on_each_pair's_order": {"agree": 5, "disagree": 0, "too_close_to_tell": 1}}, "r²SCAN+rVV10 against r²SCAN": {"on_each_member's_sign": {"agree": 4, "disagree": 0}, "on_each_pair's_order": {"agree": 5, "disagree": 0, "too_close_to_tell": 1}, "mean_difference": 0.0125, "mean_absolute_difference_as_percent_of_the_mean_size": 0.2, "mean_absolute_difference_in_changes_between_members_as_percent_of_their_mean_size": 1.2}, "PBEsol against r²SCAN": {"on_each_member's_sign": {"agree": 4, "disagree": 0}, "on_each_pair's_order": {"agree": 5, "disagree": 0, "too_close_to_tell": 1}, "mean_difference": 0.265, "mean_absolute_difference_as_percent_of_the_mean_size": 5.2, "mean_absolute_difference_in_changes_between_members_as_percent_of_their_mean_size": 1.5}, "RPBE against r²SCAN": {"on_each_member's_sign": {"agree": 4, "disagree": 0}, "on_each_pair's_order": {"agree": 5, "disagree": 0, "too_close_to_tell": 1}, "mean_difference": -0.115, "mean_absolute_difference_as_percent_of_the_mean_size": 2.2, "mean_absolute_difference_in_changes_between_members_as_percent_of_their_mean_size": 22.4}, "HSE06 against r²SCAN": {"on_each_member's_sign": {"agree": 4, "disagree": 0}, "on_each_pair's_order": {"agree": 5, "disagree": 0, "too_close_to_tell": 1}, "mean_difference": 0.0575, "mean_absolute_difference_as_percent_of_the_mean_size": 1.1, "mean_absolute_difference_in_changes_between_members_as_percent_of_their_mean_size": 7.3}}}]}